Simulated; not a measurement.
{"fragment": "SiH2N(C(CH3)(NCH3))(CH3)", "formula": "SiC4H11N2", "face": "Ru(10-11)", "about": "Part of a network of reactions for the thermal atomic layer deposition of Ru on itself. The slab was cut from the crystal at rev-vdW-DF2's lattice (a = 2.711, c = 4.276 Å), and is 6.5 Å thick, with its lowest 50% of atoms held. In rev-vdW-DF2 its surface energy is 10% above that of the lowest face that was tried, (0001). In rev-vdW-DF2's tests of this slab with Cl, CO and an adatom, a finer k-mesh than the energies' moved an energy of adsorption by up to 0.02 eV (1.0%), a wider cell (where the site was the same) by 0.008 eV (0.4%), and more held layers by 0.09 eV (4.8%), where the percentages are of those energies' mean size.", "method": "Plane-wave PAW DFT. rev-vdW-DF2 made the structures and vibrations, from starts that learned potentials proposed, and r²SCAN+rVV10, optB88-vdW and RPBE are single points on those structures. optB88-vdW is close kin to rev-vdW-DF2, so their agreement shows little, and RPBE has no dispersion, so it binds large fragments too weakly. A star marks what is adsorbed. Each fragment is alone in its cell on a clean face, where a film that grows is crowded and rough. Energies are electronic, with no zero-point energy unless they say so. The slab is Ru56, with its lowest 28 atoms held, in a cell of 0.93 nm² by 25 Å, with a dipole correction. Its k-mesh is 2×2 shifted for structures and 3×3 for energies, which are extrapolated from a Gaussian smearing of 0.2 eV. Each energy had a search for lower electronic states. rev-vdW-DF2's also tested for a magnet, and the other methods have spin only where it found one. Free molecules and solids were relaxed in rev-vdW-DF2 too, in cells and meshes of their own, and each method has one cutoff for them and the slab. Atoms count as bonded within 1.22 times the sum of their covalent radii plus 0.1 Å, and hollows of different stacking aren't told apart. Wavenumbers are with the slab held still, so by the reduced mass the stretch of a bond to one of its atoms is too low, by up to about half where that atom is much the lighter.", "search": "The learned potential PET-MAD relaxed 112 starts, which were made by docking it at random sites. It then tried 96 changes to the lowest. Another learned potential relaxed 144 more starts. DFT relaxed 5 of the proposed structures.", "known_errors": ["Against 9 binding energies of H, O and small molecules on Ru, Rh and Ir, derived from measurements, the mean absolute error was 0.33 eV (29% of the mean size) in rev-vdW-DF2, 0.49 (43%) in r²SCAN+rVV10, 0.33 (29%) in optB88-vdW and 0.29 (25%) in RPBE. In rev-vdW-DF2, all of them were too strong. RPBE's error is mostly that of NH₃ and two alkanes, which it binds too weakly or not at all. In rev-vdW-DF2, 7 differences between them of over 0.2 eV (0.61 on average) were 25% off, and 100% had the right sign. So rev-vdW-DF2 missed our pass mark (0.2 eV and 25%, with differences under 50% off and 85% right in sign). Trends between faces are barely tested. No measured case had a halogen, a precursor or a large ligand, or was on Mo or a compound.", "A random 75 early fragments were searched again, about three times as hard and from another seed. In rev-vdW-DF2 that found a state over 0.1 eV lower (3% of a mean formation energy) in 6 of them, by at most 0.8 eV. The larger ones among them had had about 50 to 65 starts on PET-MAD, where later ones have 112."], "first_starts_that_became_something_else_on_PET-MAD": {"SiHN(C(CH3)(NCH3))(CH3)* + H*": 33, "SiN(C(CH3)(NCH3))(CH3)* + 2 H*": 17, "Me-amd* + SiH* + H*": 7, "cyclo[C(CH3)(NCH3)N(CH3)Si]* + 2 H*": 2, "others": 5}, "formation_energy_eV": {"reaction": "4 CH4(g) + 2 NH3(g) + SiH4(g) → SiH2N(C(CH3)(NCH3))(CH3)* + 7.5 H2(g)", "rev-vdW-DF2": 0.35, "r²SCAN+rVV10": 0.53, "optB88-vdW": 0.46, "RPBE": 3.5, "range": "3.15 eV, 260% of their mean size (0.18 eV without RPBE)", "signs": "agree"}, "in_rev-vdW-DF2": {"bonded": "N to 2 Ru; C to 1 Ru; N to 1 Ru; Si to 3 Ru; H to 1 Ru", "bonds_to_the_slab_Å": {"N5–Ru(s)": [2.06, 2.15], "C6–Ru(s)": [2.13], "N11–Ru(s)": [2.31], "Si16–Ru(s)": [2.33, 2.39, 2.96], "H17–Ru(s)": [1.69]}, "own_bonds_Å": {"C1–N5": 1.48, "N5–C6": 1.45, "C6–C7": 1.53, "C6–N11": 1.5, "N11–C12": 1.48, "N11–Si16": 1.84, "Si16–H17": 1.89, "Si16–H18": 1.51}, "bader_charge_e": -0.25, "bader_charges_e": {"C1": 0.3, "N5": -0.99, "C6": 0.44, "C7": 0.01, "N11": -1.28, "C12": 0.29, "Si16": 1.79}, "work_function_eV": {"clean": 5.2, "with_it": 4.14}, "d_band_centre_of_the_bonded_atoms_when_clean_eV": -1.38, "largest_move_of_a_slab_atom_Å": 0.15, "wavenumbers_cm-1": "114 121 143 172 192 204 223 244 262 267 276 288 314 321 344 366 426 458 510 601 662 692 719 782 837 984 1002 1028 1053 1073 1095 1101 1141 1158 1344 1374 1382 1407 1418 1421 1430 1435 1443 1733 2049 2902 2909 2920 2979 2980 2982 3009 3012 3014", "structure_Å": "C1 0.00 0.00 2.82; H2 -0.15 0.86 3.50; H3 1.05 -0.01 2.48; H4 -0.20 -0.93 3.37; N5 -0.87 0.10 1.63; C6 -2.31 0.18 1.78; C7 -2.84 -0.78 2.84; H8 -3.93 -0.90 2.78; H9 -2.40 -1.78 2.68; H10 -2.58 -0.45 3.86; N11 -2.87 1.57 1.90; C12 -2.36 2.41 3.00; H13 -2.92 3.36 3.01; H14 -1.30 2.66 2.83; H15 -2.48 1.91 3.98; Si16 -4.69 1.38 1.74; H17 -5.41 3.13 1.70; H18 -5.15 1.26 3.17; Ru(s) -0.56 -1.36 0.08; Ru(s) -0.49 1.32 0.01; Ru(s) -2.83 -0.06 -0.28; Ru(s) -2.79 2.62 -0.15; Ru(s) -5.48 2.78 0.06; Ru(s) -5.50 -0.09 0.04"}, "doubts": ["Some of these results are doubtful; see the notes after them."], "notes_on_the_results": {"doubts": ["In DFT 4 of its 5 starts didn't stay whole, and the lowest of those became SiN(C(CH3)(NCH3))(CH3)* + 2 H*, so this minimum may be a high and short-lived one, whose energy is no guide to how strongly the face binds it."]}, "run_times": ["a search for a fragment's poses with the learned potential PET-MAD (74 atoms): 603 s on 16 vCPUs (Intel Xeon).", "relaxations with a learned potential, and not DFT (74 atoms): 26 s on one shared H100.", "rev-vdW-DF2 relaxation of a slab, 6 runs (56 to 74 atoms): 27 to 458 s each on 16 vCPUs (AMD EPYC, Intel Xeon).", "rev-vdW-DF2 single point on a slab, with a search for lower electronic states, 3 runs (56 to 74 atoms): 19 to 386 s each on 16 vCPUs (AMD EPYC).", "r²SCAN+rVV10 single point on a slab, with a search for lower electronic states, 2 runs (56 to 74 atoms): 107 to 159 s each on 16 vCPUs (AMD EPYC).", "optB88-vdW single point on a slab, with a search for lower electronic states, 2 runs (56 to 74 atoms): 68 to 77 s each on 16 vCPUs (Intel Xeon).", "RPBE single point on a slab, with a search for lower electronic states, 2 runs (56 to 74 atoms): 29 to 51 s each on 16 vCPUs (AMD EPYC).", "rev-vdW-DF2 force constants of an adsorbate by finite differences in the DFT code, 3 runs (74 atoms): 407 to 2,031 s each on 16 vCPUs (AMD EPYC, Intel Xeon)."]}